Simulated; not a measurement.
{"formula": "MgMn4O8", "space_group": "R-3m", "property": "magnetic ordering temperature, exchange couplings and magnons", "method": {"name": "r²SCAN+U (U = 1.7 eV on Mn) fit to collinear orders' energies, with a classical Monte Carlo", "program": "The DFT code and UppASD 6.0.2", "known_error": "On oxides and fluorides with a U it was mostly too low, and came within a quarter of the measured ordering temperature for 7 of 9 in our first test but only 1 of 11 in a second, where it gave 0.1 to 2 times the measured one, and it was far too high for a ferromagnetic iodide."}, "notes": ["The couplings are from the energies of collinear orders, with the relaxed crystal held. 13 runs were made, in cells of up to 26 atoms. The k-meshes have 32 to 64 points.", "In a ferrimagnet the Curie–Weiss temperature describes only the susceptibility far above the transition, and says little about the transition itself.", "The Curie–Weiss temperature is much rougher than an ordering temperature, and can have the wrong sign where couplings compete.", "A coupling's neighbours are the number of such pairs that an atom of its first site has, on average.", "With a U the couplings and magnons may still be too strong. Classical spins order too low, which can hide that in the temperature.", "An element's sites are numbered as they come in the structure.", "The remaining notes are on the crystal's structure and ground state.", "In our tests on oxides of divalent Mn or Ni, the gap in r²SCAN with a U was mostly too narrow, by up to 1.8 eV.", "r²SCAN+U can choose the wrong magnetic order, or give one to a crystal that really has none."], "structure": {"cell": {"a": 5.785, "c": 15.413}, "sites": [["Mg", "3a", 0, 0, 0], ["Mn", "3b", 0, 0, 0.5], ["Mn", "9e", 0.5, 0, 0], ["O", "6c", 0, 0, 0.2702], ["O", "18h", 0.155, 0.845, 0.6014]], "relaxed_in": "r²SCAN+U (U = 1.7 eV on Mn)", "starting_structure": "a calculated one from the Materials Project"}, "values": {"curie_temperature_K": 73, "mean_field_temperature_K": 149, "curie_weiss_temperature_K": 17, "model_keeps_the_order": true, "magnon_bandwidth_meV": 47, "spin_wave_stiffness_meV_Å2": 59, "exchange_stiffness_pJ_per_m": 0.63, "mean_spins_with_what_they_induce_μB": {"Mn1": 5.0, "Mn2": 3.0}, "chief_couplings": [{"pair": "Mn2–Mn2", "distance_Å": 2.89, "neighbours": 4, "spins": "parallel", "J_meV": 10.2}, {"pair": "Mn2–Mn2", "distance_Å": 5.01, "neighbours": 4, "spins": "parallel", "J_meV": 0.6}, {"pair": "Mn2–Mn2", "distance_Å": 5.4, "neighbours": 4, "spins": "parallel", "J_meV": -0.35}, {"pair": "Mn2–Mn2", "distance_Å": 5.78, "neighbours": 4, "spins": "parallel", "J_meV": -1.8}, {"pair": "Mn1–Mn2", "distance_Å": 3.06, "neighbours": 6, "spins": "opposed", "J_meV": -3.4}, {"pair": "Mn1–Mn2", "distance_Å": 5.11, "neighbours": 12, "spins": "opposed", "J_meV": -0.08}, {"pair": "Mn1–Mn1", "distance_Å": 5.78, "neighbours": 6, "spins": "parallel", "J_meV": -0.4}]}, "ground_state": {"method": "r²SCAN+U", "program": "dft", "energy_above_hull_meV_per_atom": 51, "magnetic_order": "ferrimagnetic"}, "notes_on_the_results": {"notes": ["They are fitted to E = −Σ J e·e over pairs of unit vectors, so a positive J favours parallel spins. There are 7 couplings, out to 5.8 Å, which take in those of longer bonds. The fit has no separate term for one bond within that reach, at 5.78 Å, so its coupling is either missing or taken in by others. The fit misses the energies by 0.10 meV per spin, where those energies span 28 meV per spin.", "All of one atom's couplings add up to: Mn1 +19.2, Mn2 +41.8 meV. In such a sum each counts as positive where it favours this order. In the model, parallel spins lie 11 meV per spin above this order, with the structure held.", "In the model this order is stable against every small turn, so no spiral, canting or other order lies lower.", "The magnons are from linear spin-wave theory without anisotropy. Their stiffness is the geometric mean of three principal values that run from 43 to 69 meV Å².", "With the same couplings, quantum spins that all had one S would have mean-field and Curie–Weiss temperatures (S + 1)/S times as large as these classical ones. But the model's moments differ in size, and if the real spins do too, no such factor holds."]}, "run_times": {"this_property": ["r²SCAN+U single point, 6 runs (spin-polarised): from 6 s (13 atoms, 4×4×4 k-mesh) to 11 s (26 atoms, 32 k-points) on 4 vCPUs (AMD EPYC), summing to 48 s.", "r²SCAN+U single point, 7 runs (26 atoms, 36 k-points, spin-polarised): 9 to 24 s each on 16 vCPUs, summing to 1.9 min.", "UppASD, classical Heisenberg Monte Carlo temperature scan with the model's ground state and spin waves (4 spins and 45 couplings per cell, supercells of some thousands of spins): 19 s on 16 vCPUs (Intel Xeon).", "Together these used 38 vCPU-minutes."]}}